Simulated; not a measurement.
{"material": "amorphous Ga₀.₆Zr₀.₄O₁.₂₄N₀.₃₁ on Si", "family": "amorphous insulators on silicon, germanium and other cubic channels", "design": {"channel": "Si", "host": "Ga", "guest": "Zr", "share": 0.4, "nitrogen": 0.2}, "what": "one periodic stack of amorphous Ga₀.₆Zr₀.₄O₁.₂₄N₀.₃₁ and Si(001), with two interfaces", "formula": "Ga30Zr20N18O74Si88", "method": "A stack is periodic, with two abrupt interfaces on Si(001), and has no native oxide, interlayer, hydrogen or fixed charge. The insulator has just enough extra anions to take the electrons of the faces' cut bonds. The insulator was melted and quenched between the faces by the learned potential PET-MAD, with every mass set to 25 u, under restraints that keep the channel whole, its back bonds free of anions, the anions apart and the film unpolarised. Then r²SCAN relaxed it for up to about eight steps at one k-point, with the channel's inner planes held, and lined up the two sides by the potentials at their atoms. The insulator's edges are medians over 6 cells of the glass alone, which PET-MAD quenched and r²SCAN relaxed. They are from PBE0 with 1/ε∞ of exact exchange, in one snapshot of PET-MAD's zero-point and 300 K vibrations. The channel's edges are HSE06's at r²SCAN's lattice, with the valence edge raised as spin–orbit coupling raises r²SCAN's. The code is our DFT code, but for the channel's lattice and spin–orbit shift and the glass's ε∞, which are VASP's.", "check_against_measurements": {"summary": "This method failed its check, against internal photoemission from one group on 12 channels and photoemission from seven groups on silicon. Between channels, a change in the insulator's conduction edge over the channel's valence edge was 0.68 eV off (root mean square), where 0.5 was allowed and predicting no change gives 0.70. A change of insulator was 0.69 eV off for electrons, against 0.64, and 0.87 for holes, against 0.92. Without silica, both were about twice as far off as predicting no change. Against internal photoemission, the conduction edges of insulators other than silica lay 0.5 eV too low on silicon, on average, and 0.5 eV too high on germanium. Barriers for holes were 0.7 eV too high on average, and Al₂O₃'s and HfO₂'s on silicon 0.9 to 2.3 eV too high. Nine of the alloy channels weren't compared, SiGe among them. The channel's gap, which the barrier for electrons subtracts, is unchecked, as are the density, the permittivity and the bonds.", "properties": {}}, "caveats": ["The potential feels no long-range field, and it sets where the ions near the interface end up, and so the interface's dipole. Melting eight pairs again in r²SCAN moved their mean barriers by up to 0.7 eV, and the standard errors leave that out.", "A stack has a gap if r²SCAN gives it over 0.3 eV at its one k-point. The others are averaged in, and the mean is unsound if they are the majority.", "By our own rule, a cell is partly crystallised if its cations' strongest Bragg peak is over half a perfect crystal's. Glassy ones have 0.15 to 0.4 of it, and some lie between.", "The hybrid's gaps of these glasses can miss those of real films by about 2 eV either way. Silica's is 9.9 eV against a measured 8.9 (Afanas'ev and Stesmans, 2000)."], "this_stack": {"electron_barrier_ev": 0.088, "hole_barrier_ev": 3.179, "r2scan_gap_at_one_k_point_ev": 0.849}, "mean_of_all_stacks": {"electron_barrier_ev": 0.492, "hole_barrier_ev": 2.775, "percent_with_a_gap": 60.0}, "partly_crystallised": false, "strongest_bragg_peak_of_the_cations": 0.387, "mean_atom_of_the_channel_faces": {"bonds_to_insulator_anions": 2.0, "bonds_to_insulator_cations": 0.062, "bonds_along_the_face": 0.0, "share_with_under_four_bonds": 0.0}, "largest_force_left_ev_angstrom": 0.078, "quench_ps": 15.0, "structure_from_learned_potential": {"lattice_angstrom": [[10.88, 0.0, 0.0], [0.0, 10.88, 0.0], [0.0, 0.0, 31.316]], "sites_fractional": [["Si", 0.9873, 0.964, 0.4385], ["Si", 0.2703, 0.2672, 0.4336], ["Si", 0.0378, 0.5146, 0.44], ["Si", 0.2414, 0.7186, 0.4342], ["Si", 0.5274, 0.0243, 0.4405], ["Si", 0.7408, 0.2296, 0.4335], ["Si", 0.4816, 0.4698, 0.4289], ["Si", 0.777, 0.7604, 0.4404], ["Si", 0.1253, 0.3714, 0.3914], ["Si", 0.3776, 0.1171, 0.3936], ["Si", 0.1245, 0.8596, 0.3922], ["Si", 0.3763, 0.6171, 0.388], ["Si", 0.6303, 0.3655, 0.3889], ["Si", 0.8813, 0.1131, 0.3934], ["Si", 0.6277, 0.87, 0.3973], ["Si", 0.8828, 0.6191, 0.3962], ["Si", 0.9975, 0.2463, 0.349], ["Si", 0.2483, 0.9944, 0.3499], ["Si", 0.9971, 0.7445, 0.3479], ["Si", 0.2466, 0.4965, 0.3463], ["Si", 0.4974, 0.2444, 0.3473], ["Si", 0.7484, 0.9959, 0.3496], ["Si", 0.5023, 0.7518, 0.3493], ["Si", 0.7539, 0.5001, 0.3494], ["Si", 0.125, 0.125, 0.304], ["Si", 0.375, 0.375, 0.304], ["Si", 0.125, 0.625, 0.304], ["Si", 0.375, 0.875, 0.304], ["Si", 0.625, 0.125, 0.304], ["Si", 0.875, 0.375, 0.304], ["Si", 0.625, 0.625, 0.304], ["Si", 0.875, 0.875, 0.304], ["Si", 0.0, 0.0, 0.2606], ["Si", 0.25, 0.25, 0.2606], ["Si", 0.0, 0.5, 0.2606], ["Si", 0.25, 0.75, 0.2606], ["Si", 0.5, 0.0, 0.2606], ["Si", 0.75, 0.25, 0.2606], ["Si", 0.5, 0.5, 0.2606], ["Si", 0.75, 0.75, 0.2606], ["Si", 0.125, 0.375, 0.2171], ["Si", 0.375, 0.125, 0.2171], ["Si", 0.125, 0.875, 0.2171], ["Si", 0.375, 0.625, 0.2171], ["Si", 0.625, 0.375, 0.2171], ["Si", 0.875, 0.125, 0.2171], ["Si", 0.625, 0.875, 0.2171], ["Si", 0.875, 0.625, 0.2171], ["Si", 0.0, 0.25, 0.1737], ["Si", 0.25, 0.0, 0.1737], ["Si", 0.0, 0.75, 0.1737], ["Si", 0.25, 0.5, 0.1737], ["Si", 0.5, 0.25, 0.1737], ["Si", 0.75, 0.0, 0.1737], ["Si", 0.5, 0.75, 0.1737], ["Si", 0.75, 0.5, 0.1737], ["Si", 0.125, 0.125, 0.1303], ["Si", 0.375, 0.375, 0.1303], ["Si", 0.125, 0.625, 0.1303], ["Si", 0.375, 0.875, 0.1303], ["Si", 0.625, 0.125, 0.1303], ["Si", 0.875, 0.375, 0.1303], ["Si", 0.625, 0.625, 0.1303], ["Si", 0.875, 0.875, 0.1303], ["Si", 0.0019, 0.9976, 0.0858], ["Si", 0.2489, 0.2506, 0.0878], ["Si", 0.9985, 0.5009, 0.0863], ["Si", 0.2432, 0.7552, 0.0843], ["Si", 0.4926, 0.0073, 0.085], ["Si", 0.7461, 0.2514, 0.0862], ["Si", 0.4945, 0.5032, 0.0871], ["Si", 0.7441, 0.7565, 0.0869], ["Si", 0.1259, 0.373, 0.0445], ["Si", 0.3611, 0.1286, 0.0405], ["Si", 0.1217, 0.8787, 0.0366], ["Si", 0.3639, 0.6233, 0.0425], ["Si", 0.6115, 0.3715, 0.044], ["Si", 0.8729, 0.1228, 0.0449], ["Si", 0.6239, 0.8903, 0.042], ["Si", 0.8664, 0.6248, 0.045], ["Si", 0.0092, 0.2358, 0.0031], ["Si", 0.2138, 0.0391, 0.9903], ["Si", 0.969, 0.7615, 0.9994], ["Si", 0.2678, 0.4687, 0.9984], ["Si", 0.4725, 0.2662, 0.9972], ["Si", 0.7748, 0.9888, 0.9956], ["Si", 0.5049, 0.7467, 0.0055], ["Si", 0.7149, 0.5206, 0.0043], ["Zr", 0.2368, 0.7318, 0.6705], ["Zr", 0.2206, 0.0771, 0.6991], ["O", 0.0539, 0.4103, 0.7698], ["O", 0.6936, 0.2792, 0.8862], ["Ga", 0.6783, 0.3773, 0.8348], ["Zr", 0.8824, 0.3517, 0.5276], ["O", 0.2548, 0.8789, 0.5493], ["O", 0.291, 0.9421, 0.8427], ["O", 0.107, 0.6043, 0.5632], ["Ga", 0.3667, 0.6262, 0.7532], ["O", 0.1851, 0.9911, 0.6383], ["O", 0.3791, 0.3689, 0.4439], ["O", 0.7392, 0.3899, 0.6333], ["O", 0.7492, 0.2514, 0.7982], ["O", 0.5082, 0.1907, 0.7316], ["O", 0.9558, 0.4171, 0.591], ["Zr", 0.0834, 0.5958, 0.9083], ["Ga", 0.3765, 0.3799, 0.796], ["Zr", 0.1006, 0.281, 0.8343], ["O", 0.0252, 0.3953, 0.6748], ["O", 0.3363, 0.4136, 0.6364], ["O", 0.1253, 0.8426, 0.7042], ["O", 0.2573, 0.2664, 0.8061], ["Ga", 0.0391, 0.1177, 0.9147], ["Ga", 0.3456, 0.8739, 0.7904], ["O", 0.3231, 0.8066, 0.464], ["Ga", 0.1535, 0.4155, 0.7201], ["Zr", 0.1189, 0.8586, 0.8576], ["O", 0.9559, 0.6628, 0.7465], ["O", 0.5486, 0.2272, 0.6342], ["O", 0.5446, 0.1874, 0.9617], ["O", 0.3781, 0.477, 0.8455], ["O", 0.7664, 0.0041, 0.8552], ["Zr", 0.6176, 0.8854, 0.849], ["Zr", 0.6206, 0.3268, 0.584], ["O", 0.6161, 0.6428, 0.9956], ["O", 0.4766, 0.7821, 0.955], ["O", 0.0543, 0.0053, 0.482], ["N", 0.2519, 0.729, 0.7807], ["O", 0.1531, 0.421, 0.8783], ["O", 0.3175, 0.4592, 0.7446], ["Zr", 0.001, 0.9493, 0.6425], ["Ga", 0.6083, 0.1342, 0.5153], ["Zr", 0.6877, 0.5321, 0.6754], ["Ga", 0.8296, 0.9158, 0.9103], ["O", 0.4056, 0.7316, 0.7001], ["O", 0.0876, 0.7608, 0.6252], ["O", 0.4924, 0.7462, 0.8689], ["O", 0.0348, 0.074, 0.7081], ["Ga", 0.1593, 0.5227, 0.5143], ["O", 0.8776, 0.8674, 0.4525], ["O", 0.2867, 0.0048, 0.9453], ["Ga", 0.7555, 0.0117, 0.7082], ["Zr", 0.8394, 0.3657, 0.9188], ["O", 0.936, 0.9449, 0.5845], ["O", 0.3221, 0.6783, 0.6077], ["O", 0.0089, 0.4534, 0.4907], ["Zr", 0.6159, 0.5953, 0.5213], ["Zr", 0.4074, 0.3048, 0.6788], ["O", 0.9175, 0.134, 0.6332], ["O", 0.9282, 0.322, 0.9711], ["N", 0.501, 0.7348, 0.5385], ["Zr", 0.6553, 0.3044, 0.7424], ["O", 0.9133, 0.513, 0.8909], ["N", 0.6873, 0.7041, 0.7149], ["O", 0.2416, 0.1389, 0.5594], ["O", 0.7317, 0.6935, 0.4841], ["N", 0.221, 0.2363, 0.4834], ["Ga", 0.489, 0.7807, 0.5946], ["Ga", 0.1194, 0.1287, 0.5126], ["O", 0.1656, 0.1354, 0.8745], ["O", 0.8698, 0.8697, 0.9837], ["O", 0.001, 0.7093, 0.8552], ["O", 0.5462, 0.3555, 0.7964], ["Ga", 0.8739, 0.0983, 0.574], ["O", 0.2317, 0.2633, 0.7068], ["O", 0.9533, 0.2385, 0.885], ["Ga", 0.4028, 0.8494, 0.5114], ["N", 0.4533, 0.948, 0.6041], ["O", 0.553, 0.4194, 0.6985], ["N", 0.2101, 0.7372, 0.8961], ["O", 0.7312, 0.7654, 0.8114], ["O", 0.3229, 0.9973, 0.7451], ["O", 0.811, 0.4922, 0.8097], ["O", 0.7637, 0.1831, 0.7035], ["Ga", 0.9049, 0.4873, 0.7596], ["N", 0.3678, 0.3658, 0.9761], ["O", 0.164, 0.574, 0.6838], ["Zr", 0.3424, 0.0759, 0.8895], ["Ga", 0.098, 0.7599, 0.7574], ["Zr", 0.8728, 0.2941, 0.6639], ["Ga", 0.6359, 0.134, 0.9166], ["Ga", 0.855, 0.7292, 0.7034], ["N", 0.5147, 0.6124, 0.7806], ["O", 0.0067, 0.6866, 0.9568], ["O", 0.4856, 0.9939, 0.4927], ["N", 0.094, 0.1335, 0.9723], ["O", 0.4917, 0.2456, 0.5392], ["N", 0.6345, 0.1329, 0.4567], ["N", 0.5904, 0.9681, 0.6911], ["O", 0.5321, 0.521, 0.4742], ["Zr", 0.3284, 0.4136, 0.9079], ["Ga", 0.3272, 0.2692, 0.5286], ["O", 0.8718, 0.619, 0.6562], ["N", 0.7592, 0.0412, 0.9442], ["N", 0.7942, 0.4306, 0.7173], ["O", 0.0533, 0.893, 0.7922], ["O", 0.8126, 0.3027, 0.4715], ["Zr", 0.6227, 0.6309, 0.9255], ["Ga", 0.9903, 0.0226, 0.7616], ["O", 0.3667, 0.1226, 0.6634], ["O", 0.5884, 0.7012, 0.6338], ["N", 0.7258, 0.4906, 0.9516], ["O", 0.8633, 0.8923, 0.6842], ["Ga", 0.6171, 0.7401, 0.7683], ["Ga", 0.497, 0.5939, 0.8378], ["Ga", 0.2961, 0.0066, 0.5903], ["O", 0.9976, 0.9518, 0.8982], ["O", 0.9887, 0.1434, 0.8039], ["Ga", 0.3689, 0.7248, 0.9127], ["O", 0.283, 0.4365, 0.5434], ["N", 0.7408, 0.7677, 0.8974], ["O", 0.5253, 0.4913, 0.5764], ["O", 0.7328, 0.4498, 0.5437], ["Ga", 0.5664, 0.7925, 0.6826], ["O", 0.6464, 0.5357, 0.8652], ["O", 0.5303, 0.0269, 0.884], ["Ga", 0.1817, 0.7493, 0.575], ["Ga", 0.4971, 0.0218, 0.7415], ["Zr", 0.0205, 0.5415, 0.6282], ["O", 0.818, 0.0047, 0.764], ["Ga", 0.3637, 0.5118, 0.5905], ["O", 0.204, 0.5176, 0.9531], ["Ga", 0.8223, 0.1104, 0.815], ["Zr", 0.8264, 0.6473, 0.8494], ["N", 0.1545, 0.6089, 0.4614], ["N", 0.5247, 0.9014, 0.7862], ["Ga", 0.5179, 0.058, 0.643], ["N", 0.7302, 0.1813, 0.5565], ["O", 0.4406, 0.5654, 0.92], ["O", 0.3872, 0.249, 0.8916], ["O", 0.9832, 0.1936, 0.5407]]}, "structure_after_r2scan": {"lattice_angstrom": [[10.88, 0.0, 0.0], [0.0, 10.88, 0.0], [0.0, 0.0, 31.316]], "sites_fractional": [["Si", 0.9889, 0.9676, 0.4371], ["Si", 0.2728, 0.2713, 0.4325], ["Si", 0.0393, 0.5181, 0.439], ["Si", 0.2437, 0.7213, 0.4335], ["Si", 0.53, 0.0274, 0.4397], ["Si", 0.743, 0.2314, 0.4313], ["Si", 0.484, 0.4726, 0.4278], ["Si", 0.7797, 0.7649, 0.4387], ["Si", 0.1259, 0.3734, 0.3912], ["Si", 0.3782, 0.1186, 0.3939], ["Si", 0.1257, 0.8614, 0.3922], ["Si", 0.3783, 0.6196, 0.388], ["Si", 0.632, 0.3685, 0.3884], ["Si", 0.8838, 0.1149, 0.3926], ["Si", 0.6284, 0.872, 0.397], ["Si", 0.884, 0.6212, 0.3959], ["Si", 0.999, 0.2479, 0.3482], ["Si", 0.2493, 0.9957, 0.3495], ["Si", 0.9987, 0.7461, 0.3476], ["Si", 0.2481, 0.4985, 0.3462], ["Si", 0.4983, 0.2457, 0.3473], ["Si", 0.7495, 0.9972, 0.3491], ["Si", 0.5036, 0.7531, 0.3487], ["Si", 0.7552, 0.502, 0.3486], ["Si", 0.125, 0.125, 0.304], ["Si", 0.375, 0.375, 0.304], ["Si", 0.125, 0.625, 0.304], ["Si", 0.375, 0.875, 0.304], ["Si", 0.625, 0.125, 0.304], ["Si", 0.875, 0.375, 0.304], ["Si", 0.625, 0.625, 0.304], ["Si", 0.875, 0.875, 0.304], ["Si", 0.0, 0.0, 0.2606], ["Si", 0.25, 0.25, 0.2606], ["Si", 0.0, 0.5, 0.2606], ["Si", 0.25, 0.75, 0.2606], ["Si", 0.5, 0.0, 0.2606], ["Si", 0.75, 0.25, 0.2606], ["Si", 0.5, 0.5, 0.2606], ["Si", 0.75, 0.75, 0.2606], ["Si", 0.125, 0.375, 0.2171], ["Si", 0.375, 0.125, 0.2171], ["Si", 0.125, 0.875, 0.2171], ["Si", 0.375, 0.625, 0.2171], ["Si", 0.625, 0.375, 0.2171], ["Si", 0.875, 0.125, 0.2171], ["Si", 0.625, 0.875, 0.2171], ["Si", 0.875, 0.625, 0.2171], ["Si", 0.0, 0.25, 0.1737], ["Si", 0.25, 0.0, 0.1737], ["Si", 0.0, 0.75, 0.1737], ["Si", 0.25, 0.5, 0.1737], ["Si", 0.5, 0.25, 0.1737], ["Si", 0.75, 0.0, 0.1737], ["Si", 0.5, 0.75, 0.1737], ["Si", 0.75, 0.5, 0.1737], ["Si", 0.125, 0.125, 0.1303], ["Si", 0.375, 0.375, 0.1303], ["Si", 0.125, 0.625, 0.1303], ["Si", 0.375, 0.875, 0.1303], ["Si", 0.625, 0.125, 0.1303], ["Si", 0.875, 0.375, 0.1303], ["Si", 0.625, 0.625, 0.1303], ["Si", 0.875, 0.875, 0.1303], ["Si", 0.0026, 0.9979, 0.0859], ["Si", 0.2486, 0.2521, 0.0874], ["Si", 0.999, 0.5022, 0.0863], ["Si", 0.2442, 0.7553, 0.0844], ["Si", 0.4925, 0.0087, 0.0852], ["Si", 0.7458, 0.2524, 0.0862], ["Si", 0.4964, 0.5023, 0.0866], ["Si", 0.7452, 0.7566, 0.0868], ["Si", 0.1274, 0.3777, 0.0437], ["Si", 0.3638, 0.1322, 0.0397], ["Si", 0.1252, 0.8819, 0.036], ["Si", 0.367, 0.6259, 0.0421], ["Si", 0.615, 0.3727, 0.0421], ["Si", 0.8755, 0.1262, 0.0451], ["Si", 0.6264, 0.8935, 0.0423], ["Si", 0.8704, 0.6281, 0.0443], ["Si", 0.0116, 0.239, 0.0033], ["Si", 0.2178, 0.0424, 0.9903], ["Si", 0.9725, 0.7669, 0.9991], ["Si", 0.271, 0.474, 0.998], ["Si", 0.4734, 0.2695, 0.9956], ["Si", 0.7764, 0.9944, 0.9964], ["Si", 0.5101, 0.7489, 0.006], ["Si", 0.7197, 0.5248, 0.0039], ["Zr", 0.2462, 0.7407, 0.67], ["Zr", 0.2302, 0.0848, 0.6995], ["O", 0.0625, 0.4231, 0.7692], ["O", 0.702, 0.2893, 0.8856], ["Ga", 0.6856, 0.3882, 0.8343], ["Zr", 0.8821, 0.3525, 0.5248], ["O", 0.2605, 0.8815, 0.5494], ["O", 0.3011, 0.9528, 0.8426], ["O", 0.1105, 0.6057, 0.5636], ["Ga", 0.3777, 0.636, 0.7524], ["O", 0.1915, 0.0036, 0.6379], ["O", 0.3824, 0.3715, 0.4433], ["O", 0.7366, 0.4022, 0.6323], ["O", 0.7602, 0.2657, 0.7974], ["O", 0.5221, 0.2003, 0.7308], ["O", 0.9538, 0.4156, 0.5983], ["Zr", 0.0918, 0.6063, 0.9077], ["Ga", 0.3856, 0.3895, 0.7961], ["Zr", 0.1123, 0.2883, 0.8353], ["O", 0.0372, 0.404, 0.6757], ["O", 0.348, 0.4181, 0.6359], ["O", 0.1366, 0.8531, 0.7037], ["O", 0.2663, 0.2757, 0.8049], ["Ga", 0.0457, 0.1262, 0.915], ["Ga", 0.3581, 0.8839, 0.791], ["O", 0.3219, 0.8097, 0.4644], ["Ga", 0.1635, 0.423, 0.7206], ["Zr", 0.1275, 0.8732, 0.858], ["O", 0.9662, 0.6755, 0.7455], ["O", 0.5553, 0.2323, 0.6332], ["O", 0.5373, 0.1901, 0.9579], ["O", 0.3863, 0.489, 0.8444], ["O", 0.7737, 0.0194, 0.8541], ["Zr", 0.6331, 0.897, 0.85], ["Zr", 0.6228, 0.3347, 0.583], ["O", 0.6217, 0.6466, 0.9949], ["O", 0.4852, 0.7879, 0.9552], ["O", 0.0551, 0.0115, 0.4807], ["N", 0.2637, 0.7403, 0.7791], ["O", 0.1622, 0.4311, 0.8774], ["O", 0.3271, 0.4694, 0.7442], ["Zr", 0.009, 0.9615, 0.6421], ["Ga", 0.612, 0.1414, 0.5141], ["Zr", 0.6926, 0.543, 0.6742], ["Ga", 0.8417, 0.9172, 0.9153], ["O", 0.4152, 0.7408, 0.6988], ["O", 0.0971, 0.7699, 0.625], ["O", 0.5018, 0.7582, 0.8686], ["O", 0.0446, 0.0842, 0.7074], ["Ga", 0.1612, 0.5254, 0.5134], ["O", 0.8785, 0.8727, 0.4517], ["O", 0.2903, 0.0096, 0.9448], ["Ga", 0.7657, 0.027, 0.707], ["Zr", 0.8475, 0.3753, 0.9183], ["O", 0.9426, 0.9536, 0.5845], ["O", 0.3277, 0.682, 0.6068], ["O", 0.0096, 0.4566, 0.49], ["Zr", 0.6202, 0.6004, 0.5195], ["Zr", 0.4177, 0.3118, 0.6791], ["O", 0.9228, 0.1436, 0.6322], ["O", 0.9291, 0.3232, 0.9707], ["N", 0.5061, 0.7406, 0.538], ["Zr", 0.669, 0.3157, 0.7412], ["O", 0.9234, 0.5223, 0.8897], ["N", 0.6967, 0.7145, 0.7144], ["O", 0.2482, 0.1403, 0.5574], ["O", 0.7349, 0.6981, 0.4826], ["N", 0.2214, 0.2449, 0.4827], ["Ga", 0.4934, 0.7829, 0.5943], ["Ga", 0.1233, 0.1333, 0.5113], ["O", 0.1724, 0.1383, 0.8741], ["O", 0.8717, 0.8748, 0.9817], ["O", 0.01, 0.7231, 0.8539], ["O", 0.5556, 0.3658, 0.7953], ["Ga", 0.879, 0.1063, 0.5734], ["O", 0.2426, 0.2719, 0.7068], ["O", 0.9633, 0.2482, 0.8846], ["Ga", 0.407, 0.8532, 0.5102], ["N", 0.4549, 0.9482, 0.6066], ["O", 0.5618, 0.4292, 0.6981], ["N", 0.2194, 0.7461, 0.894], ["O", 0.7437, 0.7766, 0.8107], ["O", 0.336, 0.0071, 0.7449], ["O", 0.8184, 0.5063, 0.8079], ["O", 0.7734, 0.1972, 0.7007], ["Ga", 0.9139, 0.4993, 0.7582], ["N", 0.3702, 0.3721, 0.9747], ["O", 0.173, 0.5834, 0.6829], ["Zr", 0.3526, 0.0857, 0.8905], ["Ga", 0.1084, 0.7725, 0.7573], ["Zr", 0.8834, 0.3114, 0.6593], ["Ga", 0.6436, 0.1422, 0.916], ["Ga", 0.8638, 0.7404, 0.7027], ["N", 0.5248, 0.6262, 0.7804], ["O", 0.0108, 0.6973, 0.9552], ["O", 0.4888, 0.9981, 0.492], ["N", 0.0988, 0.1386, 0.9725], ["O", 0.4951, 0.2517, 0.5382], ["N", 0.6367, 0.1365, 0.4554], ["N", 0.6011, 0.9774, 0.6907], ["O", 0.5334, 0.5272, 0.4731], ["Zr", 0.3363, 0.4236, 0.9074], ["Ga", 0.3305, 0.274, 0.5273], ["O", 0.8814, 0.63, 0.6555], ["N", 0.7627, 0.048, 0.9447], ["N", 0.8046, 0.4427, 0.7152], ["O", 0.0652, 0.9068, 0.7917], ["O", 0.8148, 0.3054, 0.4697], ["Zr", 0.6294, 0.6401, 0.9255], ["Ga", 0.9991, 0.0354, 0.761], ["O", 0.375, 0.1304, 0.6637], ["O", 0.5956, 0.7067, 0.6338], ["N", 0.7335, 0.4997, 0.9505], ["O", 0.8725, 0.9037, 0.6839], ["Ga", 0.6285, 0.7534, 0.7681], ["Ga", 0.505, 0.6064, 0.8376], ["Ga", 0.3012, 0.0107, 0.5897], ["O", 0.0036, 0.9603, 0.8988], ["O", 0.9987, 0.1572, 0.803], ["Ga", 0.3774, 0.7362, 0.9122], ["O", 0.2856, 0.4404, 0.5432], ["N", 0.7486, 0.7782, 0.8964], ["O", 0.5284, 0.4976, 0.5748], ["O", 0.7368, 0.4539, 0.5424], ["Ga", 0.5764, 0.8024, 0.6822], ["O", 0.6557, 0.5463, 0.8643], ["O", 0.5384, 0.0377, 0.8824], ["Ga", 0.186, 0.7521, 0.5745], ["Ga", 0.5098, 0.0322, 0.7418], ["Zr", 0.0301, 0.5504, 0.6293], ["O", 0.827, 0.0212, 0.7629], ["Ga", 0.3675, 0.5161, 0.5896], ["O", 0.2093, 0.527, 0.9525], ["Ga", 0.8326, 0.1247, 0.8149], ["Zr", 0.8371, 0.6575, 0.8487], ["N", 0.1555, 0.6115, 0.4605], ["N", 0.5372, 0.9108, 0.7861], ["Ga", 0.5237, 0.0638, 0.6431], ["N", 0.7358, 0.1902, 0.5548], ["O", 0.4493, 0.5749, 0.9185], ["O", 0.3912, 0.2604, 0.8884], ["O", 0.9885, 0.2006, 0.5402]]}, "definitions": "The barrier for holes is the channel's valence edge less the insulator's, and that for electrons is the insulator's conduction edge less the channel's. By our own rule, the glass's valence edge passes over one filled level for every 20 anions, which in oxides usually puts it 0.2 to 0.7 eV under the highest, and with nitrogen can put it further. Its conduction edge passes over up to as many empty levels that are spread over fewer than ten atoms.", "run_times": ["r²SCAN and HSE06 on the channel's crystal in our DFT code (8 atoms): 26 s on 16 vCPUs (Intel Xeon).", "melt, quench and vibrations of the glass with PET-MAD, 6 runs (115 atoms): 1,080 to 1,860 s each on 4 vCPUs (Intel Xeon).", "r²SCAN relaxation of the glass in our DFT code, 6 runs (115 atoms): 143 to 589 s each on 16 vCPUs (AMD EPYC, Intel Xeon).", "levels of the glass in our DFT code, once with HSE06 and twice with dielectric-dependent PBE0, 6 runs (115 atoms): 314 to 599 s each on 16 vCPUs (AMD EPYC, Intel Xeon).", "melt and quench of the insulator on the channel with PET-MAD, 10 runs (230 atoms): 1,176 to 1,352 s each on 16 vCPUs (AMD EPYC, Intel Xeon).", "r²SCAN relaxation of the stack in our DFT code, 10 runs (230 atoms): 109 to 415 s each on 16 vCPUs (AMD EPYC, Intel Xeon)."]}